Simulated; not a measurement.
{"material": "amorphous Sn₇₄Ga₂₆ oxide", "family": "amorphous oxide semiconductors", "design": {"base": "Sn", "second": "Ga", "second_percent": 26, "third": null, "third_percent": 0, "fourth": null, "fourth_percent": 0}, "nominal_atomic_percent": {"Ga": 9.06, "O": 65.16, "Sn": 25.78}, "method": "One cell of this glass, which learned potentials quenched from the melt and DFT then relaxed. One cell's values scatter about the glass's. Springs kept the hot anions from pairing. So fast a quench leaves more disorder than a real glass has, and the composition may really crystallise or unmix. VASP then calculated the cells in r²SCAN+rVV10 at one k-point, without spin. A cell counts as relaxed if no force is over 0.15 eV/Å. A learned potential proposes how the ions follow a strain or a field, and directions in which it slides are pinned. That can leave one cell's modulus a fifth too high. The moduli are Voigt's averages, an upper bound. Neighbours are counted within 1.32 times the cation's usual distance to its three nearest anions, and their means are over the cations. The mean bond length averages each kind of bond's median. The formation energy is from the elements' crystals and molecules, whose runs had their own cutoff and k-meshes, with no correction. The electrons' responses are plain r²SCAN's. ε∞ is from our DFT code, by perturbation theory on a 3×3×3 mesh, with the cells as VASP had relaxed them. The ions' part of κ is VASP's, with Born charges from a finite field at one k-point. The spectrum is VASP's, of independent electrons on a 3×3×3 mesh, with the empty bands raised by HSE06's shift. Tauc's line is fitted where α is 30,000 to 200,000 per cm, and no gap is given where it ends well below the cells' lowest transitions. The index is at 633 nm, from our DFT code's ε∞, with that spectrum's dispersion.", "check_against_measurements": {"summary": "Against measurements on dense films and bulk glasses of oxides and oxynitrides, this method's mean error, and its root-mean-square error in a change, were: density 1% low and 5% (45 cases); Young's modulus 18% low and 21% (29 cases); index 1% high and 3% (34 cases); dielectric constant κ 3% low and 37% (76 cases); Tauc gap 13% low and 23% (31 cases, and 1 with no value). Over amorphous materials of all sorts, they were 1% high and 2% for 50 bond lengths, and 1% high and 13% for 53 coordination numbers. No formation energy or thermal conductivity was compared. Those cases had ε∞ from VASP's finite field at one k-point, so the index and κ with our DFT code's ε∞ haven't been compared with measurements.", "properties": {"density": {"bar": "met", "least_change_taken_as_resolved": "12%"}, "Young's modulus": {"bar": "missed, with an error in a change of 21% (23% among films), against a bar of 11% and 64% for predicting no change", "least_change_taken_as_resolved": "26%"}, "refractive index": {"bar": "missed, with an error in a change of 4.1% among films, against a bar of 3.5% and 19% for predicting no change", "least_change_taken_as_resolved": "7%"}, "dielectric constant κ": {"bar": "missed, with an error in a change of 37% (45% among films), against a bar of 15% and 90% for predicting no change", "least_change_taken_as_resolved": "57%"}, "mean bond length": {"bar": "missed, with an error in a change of 2.7% among films, against a bar of 2% and 22% for predicting no change", "least_change_taken_as_resolved": "4%"}, "mean coordination number": {"bar": "missed, with an error in a change of 13% (15% among films), against a bar of 10% and 69% for predicting no change", "least_change_taken_as_resolved": "17%"}}}, "atoms_in_the_cell": {"Ga": 8, "O": 64, "Sn": 26}, "density_g_per_cm3": 6.296, "youngs_modulus_gpa": 137.138, "mean_coordination": 5.5, "mean_bond_length_angstrom": 2.03, "formation_energy_ev_per_atom": -1.804, "static_dielectric_constant": 13.764, "refractive_index": 2.082, "bulk_modulus_gpa": 121.516, "shear_modulus_gpa": 52.267, "electronic_dielectric_constant": 4.132, "hse06_gap_between_levels_at_gamma_ev": 2.254, "failures": [], "structure_from_the_learned_potential": {"cubic_cell_side_angstrom": 10.732, "positions_angstrom": {"Ga": [[5.966, 2.823, 6.294], [9.842, 4.795, 8.164], [1.743, 6.377, 8.799], [5.097, 7.201, 2.334], [3.002, 1.222, 5.301], [3.695, 8.25, 10.61], [9.306, 6.103, 5.723], [2.557, 5.793, 2.076]], "O": [[6.457, 0.592, 8.941], [3.494, 8.116, 6.546], [9.379, 4.155, 0.719], [9.215, 6.253, 2.443], [8.373, 3.874, 8.856], [3.961, 10.554, 4.49], [6.871, 4.061, 1.978], [9.714, 4.367, 6.257], [6.355, 9.575, 6.01], [3.028, 0.674, 1.676], [1.825, 0.333, 6.517], [10.064, 8.308, 1.189], [8.694, 1.369, 2.325], [3.907, 4.454, 6.176], [6.952, 0.975, 4.629], [2.756, 5.902, 4.002], [0.928, 8.644, 6.527], [8.174, 6.353, 10.294], [4.589, 1.544, 6.423], [1.505, 10.678, 9.283], [0.899, 6.314, 1.676], [7.838, 6.527, 4.836], [9.777, 1.092, 5.322], [3.489, 2.483, 4.002], [7.394, 2.185, 0.004], [1.301, 2.64, 0.502], [10.401, 8.478, 9.367], [9.219, 9.25, 5.981], [4.253, 10.013, 8.21], [5.936, 0.933, 2.289], [10.128, 9.438, 3.551], [8.94, 0.043, 7.97], [5.713, 4.999, 10.296], [1.439, 2.956, 5.554], [7.706, 9.864, 0.365], [0.212, 5.713, 9.574], [2.314, 8.068, 9.265], [6.729, 7.056, 1.595], [7.454, 9.289, 3.238], [9.348, 6.62, 7.485], [3.316, 4.148, 2.156], [1.557, 0.446, 3.957], [0.421, 2.842, 2.908], [3.071, 5.068, 8.814], [4.412, 1.51, 10.387], [5.567, 3.38, 8.035], [7.251, 8.505, 8.564], [0.116, 6.585, 4.772], [5.011, 7.429, 9.369], [5.425, 5.868, 3.551], [8.621, 3.642, 3.882], [5.794, 6.432, 7.046], [6.014, 3.506, 4.58], [5.209, 9.282, 0.324], [2.259, 8.978, 1.023], [2.788, 2.307, 8.257], [0.543, 3.502, 8.212], [10.549, 0.169, 1.177], [3.761, 6.797, 1.126], [1.476, 5.909, 6.99], [7.585, 2.041, 6.883], [9.948, 1.743, 9.888], [1.757, 8.379, 3.818], [4.571, 8.778, 3.008]], "Sn": [[5.832, 10.122, 3.961], [8.161, 1.755, 8.855], [1.166, 1.953, 9.351], [8.02, 0.188, 6.136], [5.454, 8.376, 7.421], [10.089, 2.291, 1.175], [4.176, 4.393, 4.189], [0.631, 9.515, 10.726], [5.052, 5.319, 8.486], [7.444, 4.253, 10.69], [4.634, 1.415, 8.446], [9.154, 8.616, 7.905], [6.0, 0.502, 0.298], [2.226, 3.954, 7.119], [2.384, 9.519, 7.698], [2.028, 7.141, 5.471], [9.929, 6.179, 0.514], [2.811, 9.88, 2.891], [10.295, 3.005, 4.835], [6.81, 7.978, 10.514], [7.132, 2.384, 3.166], [10.671, 7.57, 3.06], [7.473, 5.576, 3.198], [8.836, 10.043, 2.057], [2.354, 2.368, 2.315], [0.311, 10.213, 5.236]]}}, "structure_relaxed_by_dft": {"cubic_cell_side_angstrom": 10.718, "positions_angstrom": {"Ga": [[5.959, 2.83, 6.284], [9.823, 4.787, 8.15], [1.733, 6.367, 8.792], [5.099, 7.203, 2.334], [2.969, 1.247, 5.301], [3.686, 8.25, 10.599], [9.296, 6.097, 5.71], [2.567, 5.782, 2.062]], "O": [[6.451, 0.584, 8.924], [3.487, 8.1, 6.537], [9.364, 4.141, 0.729], [9.202, 6.24, 2.449], [8.356, 3.861, 8.847], [3.937, 10.541, 4.511], [6.856, 4.053, 1.971], [9.719, 4.356, 6.234], [6.338, 9.573, 6.009], [3.047, 0.667, 1.671], [1.793, 0.333, 6.518], [10.044, 8.29, 1.177], [8.685, 1.367, 2.33], [3.912, 4.447, 6.164], [6.941, 0.987, 4.63], [2.746, 5.876, 3.995], [0.917, 8.625, 6.517], [8.158, 6.337, 10.279], [4.576, 1.551, 6.411], [1.496, 10.662, 9.27], [0.901, 6.291, 1.662], [7.804, 6.512, 4.845], [9.762, 1.094, 5.313], [3.493, 2.483, 3.978], [7.384, 2.173, 0.014], [1.307, 2.632, 0.487], [10.385, 8.464, 9.352], [9.196, 9.237, 5.964], [4.242, 10.004, 8.201], [5.923, 0.935, 2.296], [10.11, 9.407, 3.55], [8.943, 0.043, 7.965], [5.696, 4.995, 10.296], [1.46, 2.929, 5.552], [7.707, 9.853, 0.371], [0.202, 5.699, 9.565], [2.303, 8.063, 9.25], [6.738, 7.06, 1.597], [7.432, 9.293, 3.248], [9.33, 6.608, 7.477], [3.338, 4.139, 2.121], [1.535, 0.438, 3.943], [0.439, 2.843, 2.902], [3.07, 5.062, 8.807], [4.409, 1.525, 10.377], [5.564, 3.377, 8.038], [7.243, 8.497, 8.552], [0.121, 6.571, 4.757], [5.001, 7.424, 9.358], [5.418, 5.864, 3.55], [8.616, 3.638, 3.868], [5.793, 6.426, 7.035], [6.013, 3.507, 4.563], [5.203, 9.283, 0.321], [2.249, 8.967, 1.027], [2.786, 2.298, 8.249], [0.538, 3.492, 8.195], [10.544, 0.169, 1.187], [3.766, 6.793, 1.115], [1.474, 5.896, 6.976], [7.583, 2.047, 6.879], [9.932, 1.726, 9.877], [1.766, 8.349, 3.797], [4.568, 8.782, 3.003]], "Sn": [[5.809, 10.128, 3.969], [8.148, 1.749, 8.848], [1.156, 1.947, 9.327], [8.008, 0.196, 6.132], [5.442, 8.368, 7.412], [10.081, 2.283, 1.176], [4.176, 4.386, 4.177], [0.627, 9.501, 10.714], [5.05, 5.317, 8.481], [7.427, 4.242, 10.675], [4.631, 1.415, 8.433], [9.143, 8.604, 7.888], [5.986, 0.505, 0.306], [2.234, 3.947, 7.116], [2.373, 9.509, 7.687], [2.026, 7.127, 5.461], [9.907, 6.155, 0.517], [2.803, 9.868, 2.895], [10.296, 2.999, 4.819], [6.81, 7.974, 10.501], [7.126, 2.384, 3.158], [10.67, 7.55, 3.041], [7.464, 5.556, 3.204], [8.826, 10.028, 2.067], [2.371, 2.37, 2.281], [0.299, 10.197, 5.228]]}}, "run_times": ["r²SCAN response to a field in our DFT code, 4 runs (98 to 103 atoms): 25 to 29 s each on one H100."]}